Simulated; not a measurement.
{"formula": "BaMg2GaGe", "space_group": "I4mm", "property": "plasma frequency and Fermi velocity", "method": {"name": "r²SCAN", "program": "The DFT code and BoltzTraP2 26.3.1", "known_error": "In our tests on 28 metals, its plasma frequencies missed the measured ones by 13% in the median and were mostly too high, most of all in the magnets Fe and FeSn, at 1.7 and 2.6 times the measured."}, "notes": ["BoltzTraP2 interpolated the bands from 153 irreducible k-points. The sums over the Fermi surface are at 300 K, without spin–orbit coupling. The plasma frequency is Drude's, unscreened. All electrons are taken to have one mean free path λ, which isn't calculated. Correlations that make electrons heavier are left out."], "values": {"plasma_frequency_eV": 3.73, "rms_fermi_velocity_1e5_m_per_s": 6.71, "resistivity_times_mean_free_path_1e-16_ohm_m2": 24.6, "lowest_plasma_frequency_eV": 2.77, "highest_plasma_frequency_eV": 4.12, "resistivity_times_mean_free_path_along_best_axis_1e-16_ohm_m2": 21.0, "resistivity_times_mean_free_path_along_worst_axis_1e-16_ohm_m2": 37.3}, "structure": {"cell": {"a": 4.653, "c": 11.64}, "sites": [["Ba", "2a", 0, 0, 0], ["Mg", "4b", 0, 0.5, 0.2467], ["Ga", "2a", 0, 0, 0.3859], ["Ge", "2a", 0, 0, 0.6084]], "relaxed_in": "r²SCAN", "starting_structure": "a calculated one from the Open Quantum Materials Database"}, "ground_state": {"method": "r²SCAN", "program": "dft", "energy_above_hull_meV_per_atom": 0, "magnetic_order": "none"}, "notes_on_the_results": {"notes": ["The plasma frequency is 4.12 eV in the ab plane and 2.77 along c, with a root mean square of 3.73. On their own k-mesh, these sums have 0.30 states per eV and atom at the Fermi level.", "The resistivity times λ is 21.0 × 10⁻¹⁶ Ω m² in the ab plane and 37.3 along c, with a harmonic mean of 24.6."]}, "run_times": {"this_property": ["r²SCAN single point with band energies, 3 runs (5 atoms, 400 k-points): from 17 s (bands at 65 k-points) to 38 s (bands at 320 k-points) on 4 vCPUs (AMD EPYC), summing to 79 s.", "BoltzTraP2, band interpolation and Boltzmann transport, 2 runs (5 atoms, 3 bands): 4 s (65 irreducible k-points) and 5 s (153 irreducible k-points) on 4 vCPUs (AMD EPYC).", "Together these used 5.9 vCPU-minutes."]}}